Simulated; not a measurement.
{"formula": "LaRhH2", "space_group": "P4/mmm", "property": "Bader charges", "method": {"name": "r²SCAN, with Bader's analysis of the density", "program": "our DFT code", "known_error": "In our tests on over 100 crystals, our DFT code's and VASP's mean charges of an element differed by 0.01 e in the median, and by about 0.3 e at most, in perchlorates, where our DFT code's match a calculation with all the electrons."}, "notes": ["A Bader charge is not an oxidation state: in a salt it's usually smaller, and in an alloy it also counts how the atoms share the space.", "Our own script averages the atoms' charges, and gives any maximum of the density on a bond between two like atoms of a non-metal or metalloid to those atoms.", "Electrons between the atoms, as in an electride, count as an atom's unless the density has a maximum there."], "values": {"mean_charges_e": {"La": 1.56, "Rh": -0.8, "H": -0.38}, "mean_basin_volumes_Å3": {"La": 20.9, "Rh": 21.5, "H": 5.0}}, "structure": {"cell": {"a": 3.706, "c": 3.824}, "sites": [["La", "1a", 0, 0, 0], ["Rh", "1d", 0.5, 0.5, 0.5], ["H", "2e", 0, 0.5, 0.5]], "relaxed_in": "r²SCAN", "starting_structure": "a calculated one, made by putting other elements into a structure from the Materials Project or the Crystallography Open Database and relaxing it with the learned potential PET-OMat"}, "ground_state": {"method": "r²SCAN", "program": "our DFT code", "energy_above_hull_meV_per_atom": 31, "magnetic_order": "none"}, "run_times": {"this_property": ["Our DFT code, r²SCAN single point with Bader charges (4 atoms, 3,888 k-points): 15 s on 4 vCPUs (Intel Xeon)."]}}